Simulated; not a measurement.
{"formula": "NiFe2(PO4)2", "space_group": "P2_1/c", "property": "refractive index and optical absorption", "method": {"name": "r²SCAN+U by independent particles, moved to HSE06's gap, without excitons, local fields, phonons or spin–orbit coupling", "program": "dft", "known_error": "We have no test on magnets, and in our tests on 54 other crystals with direct gaps over 1.2 eV, it missed the refractive index measured below the gap by 3% on average."}, "notes": ["In a magnet one shift for all transitions is crude, and those within an ion's own shell, which colour many such crystals, are missing.", "The onsets share the error of HSE06's gap. In our tests on 44 magnetic insulators of 3d metals, HSE06 missed the measured gap, mostly an edge of absorption, by 0.7 eV on average, and was usually too wide.", "Coordinates of k are in the reciprocal axes of the conventional cell.", "The remaining notes are on the crystal's structure and ground state.", "In our tests on oxides, the gap in r²SCAN with a U missed measured ones by 0.5 eV on average, and was about as often too wide as too narrow.", "r²SCAN+U can choose the wrong magnetic order, or give one to a crystal that really has none."], "caution": "The crystal's structure or ground state is in some doubt; see the notes after the results.", "structure": {"cell": {"a": 6.035, "b": 4.713, "c": 10.406, "beta": 90.81}, "sites": [["Ni", "2a", 0, 0, 0], ["Fe", "4e", 0.2637, 0.0241, 0.718], ["P", "4e", 0.2375, 0.5746, 0.9027], ["O", "4e", 0.0272, 0.7264, 0.8413], ["O", "4e", 0.2202, 0.2485, 0.399], ["O", "4e", 0.2442, 0.6949, 0.0402], ["O", "4e", 0.4289, 0.6829, 0.8204]], "relaxed_in": "r²SCAN+U (U = 2.4 eV on Ni and 2.5 eV on Fe)", "starting_structure": "a calculated one from the Materials Project"}, "values": {"refractive_index_at_long_wavelengths": 1.75, "electronic_permittivity": 3.05, "refractive_index_at_589_nm": 1.77, "refractive_index_at_589_nm_by_polarisation": {"at 42° from a": 1.73, "at 42° from c": 1.78, "along b": 1.79}, "birefringence_at_long_wavelengths": 0.056, "birefringence_at_589_nm": 0.06, "abbe_number": 45, "onset_of_direct_absorption_at_1_per_μm_eV": 3.57, "onset_above_band_gap_eV": 0.01, "onset_of_direct_absorption_at_10_per_μm_eV": 5.64, "direct_absorption_at_589_nm_per_μm": 0, "efficiency_of_an_ideal_solar_cell_0.5_μm_thick_by_direct_absorption_percent": 0.7}, "ground_state": {"method": "r²SCAN+U", "program": "dft", "energy_above_hull_meV_per_atom": 0, "magnetic_order": "ferrimagnetic", "kind_of_order_is_decided_in_this_method": false}, "notes_on_the_results": {"notes": ["Every transition is moved up by 0.78 eV, which makes the least direct gap 3.57 eV, as in HSE06. That is also its band gap, to within 0.02 eV.", "The transition across r²SCAN+U's least direct gap, at a point near k = (0.5, 0.3, 0), is weak: its Kane energy 2|p|²/m is 0.02 eV, as a mean over polarisations. That is summed over the 2 transitions within about 0.03 eV of the lowest. No transition at that point up to 3.0 eV higher has a mean Kane energy of 1 eV.", "The polarisations' onsets lie close together: their spread, from where one reaches 1 per μm to where all do, is 0.04 eV.", "The remaining notes are on the crystal's structure and ground state.", "The magnetic order is undecided, since the lowest states are too close to rank with confidence."]}, "run_times": {"this_property": ["HSE06 single point with band energies (26 atoms, 30 k-points, bands at 4 k-points, spin-polarised): 2.4 min on 16 vCPUs (AMD EPYC).", "r²SCAN+U single point with independent-particle optics, 2 runs (26 atoms, 120 k-points, spin-polarised): 3.1 min (1 k-point for the optics, 69 empty bands) and 24 min (99 empty bands) on 16 vCPUs (AMD EPYC).", "Together these used 7.9 vCPU-hours."]}}